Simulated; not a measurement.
{"formula": "LiScNiSi", "space_group": "F-43m", "property": "relaxed structure and formation energy", "method": {"name": "r²SCAN", "program": "dft", "known_error": "On alloys and other crystals with few anions or none in our tests, it missed measured formation enthalpies by 0.05 eV per atom and volumes by 1.5% on average. Its competing phases and elements may have used any of our builds. Put on one zero, their energies agreed within 0.13 meV per atom in nine of ten, but about one magnetic run in fifty ended in another state."}, "notes": ["A learned potential took the relaxation's first steps, and DFT finished it. No distortion of lower symmetry was looked for, except any that an order of spins or orbitals brings, so the crystal may be unstable against one.", "The hull is built from a list of measured and predicted phases of these elements, in the same method. Most of those were relaxed by a learned potential and then loosely by DFT, which in a few left the potential's cell as it was.", "In our tests the cohesive energies of 22 transition metals missed by 0.4 eV per atom on average, and a compound carries its elements' errors in proportion.", "Our list of phases has no other structure of this formula, so none was compared.", "In an intermetallic compound, boride, carbide or silicide of a transition metal, the gap in r²SCAN can be too wide as well as too narrow."], "values": {"formation_energy_eV_per_atom": -0.655, "energy_above_hull_meV_per_atom": 26, "cohesive_energy_eV_per_atom": 4.39, "band_gap_eV": 0.81, "gap_is_direct": false, "least_direct_gap_eV": 1.17, "density_g_per_cm3": 4.4, "volume_Å3_per_atom": 13.09, "magnetic_order": "none", "dimensions_of_bonding": 3, "is_polar": false, "nearest_neighbours_Å": {"Li–Sc": 2.57, "Li–Si": 2.57, "Sc–Ni": 2.57}, "neighbours": {"Li": "4 Sc at 2.57 Å, 4 Si at 2.57 Å and 6 Ni at 2.97 Å", "Sc": "4 Ni at 2.57 Å, 4 Li at 2.57 Å and 6 Si at 2.97 Å", "Ni": "4 Sc at 2.57 Å, 4 Si at 2.57 Å and 6 Li at 2.97 Å", "Si": "4 Li at 2.57 Å, 4 Ni at 2.57 Å and 6 Sc at 2.97 Å"}, "lowest_mixture_of_other_formulas": [{"formula": "ScNiSi", "space_group": "Pnma", "share_of_atoms": 0.75, "formation_energy_eV_per_atom": -0.909, "structure_is_from": "the Materials Project"}, {"formula": "Li", "share_of_atoms": 0.25}], "energy_above_that_mixture_meV_per_atom": 26}, "structure": {"cell": {"a": 5.938}, "sites": [["Li", "4a", 0, 0, 0], ["Sc", "4c", 0.25, 0.25, 0.25], ["Ni", "4b", 0.5, 0.5, 0.5], ["Si", "4d", 0.75, 0.75, 0.75]], "relaxed_in": "r²SCAN", "before_relaxation": {"source": "a calculated one from the Open Quantum Materials Database", "space_group": "F-43m", "cell": {"a": 5.982}, "sites": [["Li", "4a", 0, 0, 0], ["Sc", "4c", 0.25, 0.25, 0.25], ["Ni", "4b", 0.5, 0.5, 0.5], ["Si", "4d", 0.75, 0.75, 0.75]]}}, "notes_on_the_results": {"notes": ["The formation energy is relative to bcc Li, hcp Sc (ferromagnetic in r²SCAN, unlike the real metal; the moments lower that metal by about 40 meV per Sc atom), ferromagnetic fcc Ni and diamond Si.", "No moments survive from a start with parallel spins.", "The band gap is indirect, from a point near k = (0.27, 0.27, 0) to a point near k = (0.51, 0, 0). The least direct gap lies at a point near k = (0.27, 0.27, 0). Here k is in the reciprocal axes of the conventional cell."]}, "run_times": {"relaxation_and_ground_state": ["The learned potential PET-OMat, first guess at the structure, which DFT may not use (4 atoms): 10 s on 4 vCPUs (AMD EPYC).", "r²SCAN single point, 3 runs (4 atoms): from 4 s (9×9×9 k-mesh) to 6 s (6×6×6 k-mesh, spin-polarised) on 4 vCPUs (Intel Xeon), summing to 15 s.", "r²SCAN relaxation (4 atoms, 7×7×7 k-mesh, 4 steps): 6 s on 4 vCPUs (Intel Xeon).", "r²SCAN single point with band energies, 3 runs (4 atoms, 432 k-points): from 3 s (bands at 21 k-points) to 6 s (bands at 98 k-points) on 4 vCPUs (Intel Xeon), summing to 14 s.", "Together these used 3.0 vCPU-minutes."]}}